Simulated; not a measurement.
{"formula": "BeSiSb2", "space_group": "I-42d", "property": "electric field gradients and quadrupole couplings", "method": {"name": "r²SCAN+rVV10", "program": "dft", "known_error": "In our tests on 74 crystals, 83 quadrupole couplings of various elements lay typically 10% from the measured ones, and within 25% four times in five, though small ones can be far off."}, "notes": ["The gradients are for atoms at rest. Vzz is the tensor's principal value of largest size. A coupling is the size of eQVzz/h, for the isotope's tabulated quadrupole moment Q (Stone, IAEA, INDC(NDS)-0833, 2021).", "Spin–orbit coupling is left out, which can move the gradients at and beside Sb. In our tests it moved some heavy elements' by next to nothing, and Bi's in Bi₂Se₃ by over half.", "The remaining notes are on the crystal's structure and ground state.", "Without spin–orbit coupling, a narrow gap in r²SCAN+rVV10 of a compound of Sb, Te, Hg or Tl can be too wide as well as too narrow.", "With spin–orbit coupling a gap in r²SCAN+rVV10 is usually too narrow, so it needn't be nearer the real one than the gap without."], "structure": {"cell": {"a": 5.795, "c": 11.588}, "sites": [["Be", "4a", 0, 0, 0], ["Si", "4b", 0, 0, 0.5], ["Sb", "8d", 0.2283, 0.25, 0.125]], "relaxed_in": "r²SCAN+rVV10", "starting_structure": "a calculated one from the Alexandria database"}, "values": {"sites": {"Be": {"Vzz_1e21_V_per_m2": -0.011, "asymmetry": 0.0, "isotope": "9Be", "quadrupole_coupling_size_MHz": 0.014, "highest_NQR_line_MHz": 0.007}, "Si": {"Vzz_1e21_V_per_m2": 0.116, "asymmetry": 0.0}, "Sb": {"Vzz_1e21_V_per_m2": -29.1, "asymmetry": 0.67, "Vzz_axis": "at 33° to its shortest bond (to Be)", "isotope": "121Sb", "quadrupole_coupling_size_MHz": 381, "highest_NQR_line_MHz": 107}}}, "ground_state": {"method": "r²SCAN+rVV10", "program": "dft", "energy_above_hull_meV_per_atom": 39, "magnetic_order": "none"}, "notes_on_the_results": {"notes": ["By Löwdin's projections, Sb's p orbital along the axis of Vzz holds 1.25 electrons, and the two across it 1.01 each on average. These counts move charge from anions to cations, so they compare only between sites with like neighbours, and to about 0.03 electron. In our tests such counts followed large changes of a gradient, but not always those of about 10%."]}, "run_times": {"this_property": ["r²SCAN+rVV10 single point with electric field gradients (8 atoms, 200 k-points): 10 s on 4 vCPUs (AMD EPYC).", "r²SCAN+rVV10 single point (8 atoms, 200 k-points): 14 s on 4 vCPUs (AMD EPYC).", "Together these used 96 vCPU-seconds."]}}